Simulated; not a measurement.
{"formula": "NbAs2", "space_group": "C2/m", "property": "Seebeck coefficient against doping and temperature", "of": {"carriers": "electrons"}, "method": {"name": "Boltzmann equation at a constant relaxation time, on r²SCAN's bands with spin–orbit coupling", "program": "The DFT code and BoltzTraP2 26.3.1", "known_error": "In our tests on six undoped semimetals at 300 K, it had the wrong sign in four, and missed the measured coefficients by 9 to 177 μV/K. In later tests with the DFT code on ScAs and WSi₂, whose bands overlap by over 1 eV, it had the right signs, and missed their small coefficients by up to 7 μV/K. Our only test on a doped crystal whose bands overlap by over 0.1 eV in r²SCAN was Cu₃SbSe₄, which is really a semiconductor, and there it missed measured coefficients by up to 340 μV/K."}, "notes": ["BoltzTraP2 interpolated the bands from 635 k-points that symmetry leaves distinct, and misses further points near the edges by about 2 meV.", "Each mass is that of one parabolic band with as many electrons and the same conductivity or Seebeck coefficient. Those are of the electrons alone, and count the undoped crystal's own among them.", "The values without an axis are for grains of all orientations side by side. In so low a symmetry the axes are the conductivity's principal ones, which are found anew at each doping and temperature.", "While one sign of carrier conducts, the coefficient depends on how the relaxation time changes with energy, and not on its length. The second set of values has scattering in proportion to the density of states, which in doped crystals missed measurements by more, nearly always falling short, and sometimes had the wrong sign. Among undoped semimetals it had the measured sign in CoSi, NbP, NbAs, TaAs and ScAs, but on r²SCAN's bands not in Fe₂VAl.", "Doping only moves the Fermi level in the static crystal's bands, which is crude at 10²¹ per cm³. Phonon drag and polarons are left out, and whether the crystal can be so doped or so heated isn't calculated."], "caution": "Some of these results are doubtful; see the notes after them.", "values": {"net_doping_per_cm3": [1e+18, 1e+19, 1e+20, 1e+21], "seebeck_coefficient_microvolt_per_K": {"300 K": [2, 0, -20, -28], "600 K": [-11, -13, -33, -53], "900 K": [-20, -21, -36, -68]}, "seebeck_coefficient_with_scattering_by_density_of_states_microvolt_per_K": {"300 K": [-46, -46, -44, -4], "600 K": [-47, -47, -47, -9], "900 K": [-43, -43, -43, -16]}, "seebeck_coefficient_by_axis_microvolt_per_K": {"best conducting": {"300 K": [-18, -19, -31, -29], "600 K": [-38, -40, -55, -55], "900 K": [-50, -52, -63, -71]}, "second": {"300 K": [9, 7, -14, -26], "600 K": [-2, -4, -25, -51], "900 K": [-10, -12, -27, -66]}, "third": {"300 K": [34, 31, -2, -26], "600 K": [31, 29, 4, -50], "900 K": [27, 26, 10, -64]}}, "conductivity_over_relaxation_time_1e18_per_ohm_m_s": {"300 K": [21, 21, 22, 79], "600 K": [28, 28, 30, 76], "900 K": [37, 37, 38, 73]}, "conductivity_over_relaxation_time_by_axis_1e18_per_ohm_m_s": {"best conducting": {"300 K": [30, 30, 33, 130], "600 K": [39, 39, 42, 120], "900 K": [51, 51, 54, 110]}, "second": {"300 K": [20, 20, 21, 71], "600 K": [27, 27, 27, 67], "900 K": [35, 35, 35, 64]}, "third": {"300 K": [14, 14, 13, 41], "600 K": [19, 19, 19, 40], "900 K": [26, 26, 25, 39]}}, "undoped_seebeck_coefficient_microvolt_per_K": {"300 K": 2, "600 K": -11, "900 K": -20}, "undoped_seebeck_coefficient_with_scattering_by_density_of_states_microvolt_per_K": {"300 K": -46, "600 K": -47, "900 K": -43}, "undoped_seebeck_coefficient_by_axis_microvolt_per_K": {"best conducting": {"300 K": -18, "600 K": -38, "900 K": -50}, "second": {"300 K": 9, "600 K": -2, "900 K": -10}, "third": {"300 K": 35, "600 K": 31, "900 K": 28}}, "undoped_conductivity_over_relaxation_time_1e18_per_ohm_m_s": {"300 K": 21, "600 K": 28, "900 K": 37}, "undoped_conductivity_over_relaxation_time_by_axis_1e18_per_ohm_m_s": {"best conducting": {"300 K": 30, "600 K": 39, "900 K": 51}, "second": {"300 K": 20, "600 K": 27, "900 K": 35}, "third": {"300 K": 14, "600 K": 19, "900 K": 26}}, "undoped_carriers_of_each_sign_per_cm3": {"300 K": 9.9e+19, "600 K": 1.6e+20, "900 K": 2.5e+20}, "fermi_level_above_the_conduction_band_bottom_eV": {"300 K": [0.11, 0.11, 0.14, 0.37], "600 K": [0.12, 0.12, 0.15, 0.36], "900 K": [0.13, 0.13, 0.15, 0.35]}, "conductivity_mass_in_electron_masses": {"300 K": [0.23, 0.23, 0.24, 0.36], "600 K": [0.27, 0.27, 0.27, 0.37], "900 K": [0.31, 0.31, 0.31, 0.4]}, "seebeck_mass_in_electron_masses": {"300 K": [0.73, 0.73, 0.74, 0.92], "600 K": [0.8, 0.8, 0.82, 0.92], "900 K": [0.86, 0.86, 0.87, 0.9]}, "highest_power_factor_over_relaxation_time_1e10_W_per_m_K2_s": {"300 K": 8.8, "600 K": 24, "900 K": 34}, "doping_at_that_power_factor_per_cm3": {"300 K": 5e+20, "600 K": 7e+20, "900 K": 9e+20}, "seebeck_coefficient_at_that_power_factor_microvolt_per_K": {"300 K": -43, "600 K": -64, "900 K": -70}, "overlap_of_these_bands_eV": 0.19}, "structure": {"cell": {"a": 9.375, "b": 3.416, "c": 7.841, "beta": 119.47}, "sites": [["Nb", "4i", 0.1573, 0, 0.1966], ["As", "4i", 0.1406, 0, 0.5286], ["As", "4i", 0.4052, 0, 0.1051]], "relaxed_in": "r²SCAN", "starting_structure": "a measured one from the Crystallography Open Database"}, "ground_state": {"method": "r²SCAN", "program": "dft", "energy_above_hull_meV_per_atom": 0, "magnetic_order": "none"}, "notes_on_the_results": {"notes": ["The undoped crystal's own electrons and holes change the coefficient by 10 μV/K or more up to 10²⁰ per cm³ at 300 K, up to 10²⁰ at 600 K and up to 10²⁰ at 900 K, and the second set's often at heavier doping and lower temperature too. Those values, of which some even have their sign reversed, hang on the overlap, and on giving electrons and holes the same relaxation time. r²SCAN can close a real gap. HSE06 gives these bands no gap.", "The bands have an overlap of 0.19 eV, against an overlap of 0.23 eV without spin–orbit coupling. A narrow gap or an overlap can change much with the method, and these results with it.", "Within 0.3 eV of their bottom, the conduction bands have minima at a point near k = (0.99, 0.14, −0.49) (2 valleys), at a point near k = (0, 0.05, 0.5) (2 valleys, 0.01 eV higher) and at a point near k = (0.93, 0.13, 0.05) (2 valleys, 0.20 eV higher). Here k is in the reciprocal axes of the conventional cell. Valleys with a barrier of under 15 meV between them count as one.", "If the real crystal has a gap, even HSE06 may leave it too narrow or closed, since the structure was relaxed without one, which can move the bonds that set it.", "The undoped values hang on the overlap, and the coefficient above all on the assumption that electrons and holes have the same relaxation time. At 300 K the two sets disagree even in its sign, so the bands alone don't settle it.", "The highest power factor is sought among the dopings of 10¹⁷ to 10²¹ per cm³ that give the coefficient the carriers' own sign, and leave the Fermi level within 0.5 eV of the overlap. At 300, 600 and 900 K its coefficient is under 100 μV/K in size, so the carriers' own conduction of heat would leave a poor thermoelectric."]}, "run_times": {"this_property": ["r²SCAN+SOC single point with band energies, 3 runs (6 atoms, 480 k-points): from 18 s (bands at 112 k-points) to 29 s (bands at 267 k-points) on 16 vCPUs (AMD EPYC), summing to 74 s.", "BoltzTraP2, band interpolation and Boltzmann transport (6 atoms, 6 bands, 635 irreducible k-points): 9 s on 4 vCPUs (Intel Xeon).", "BoltzTraP2, band interpolation and search for valleys (6 atoms, 6 bands, 635 irreducible k-points): 8 s on 4 vCPUs (Intel Xeon).", "Together these used 21 vCPU-minutes."]}}